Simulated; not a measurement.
{"material": "amorphous Ge₄₇Ag₁₇Te₃₁Se₅", "nominal_atomic_percent": {"Ag": 17.0, "Ge": 47.0, "Se": 5.0, "Te": 31.0}, "how_its_cells_were_made": "The learned potential PET-MAD-S 1.6 cooled 6 melts of about 100 atoms (starting temperature 900 to 1200 K) at 7.3 to 9.2 K/ps, under 1 GPa and with its pressure corrected to DFT's, to 45% of their starting temperature, and then to 300 K in a few ps. VASP, in r²SCAN+rVV10 without spin, then relaxed each glass's atoms and volume at 0 K. The melts were cooled under a load, which was chosen to bring six trial glasses near their measured densities. So fast a quench leaves more disorder than a real glass has, and the composition may really crystallise or unmix.", "cell": "Number 2 of 6. One cell's values scatter about the glass's.", "atoms_in_the_cell": {"Ag": 18, "Ge": 49, "Se": 5, "Te": 32}, "structure": {"method": "A learned potential's quench, last relaxed in r²SCAN+rVV10 by our DFT code.", "cubic_cell_side_angstrom": 13.922, "positions_angstrom": {"Ag": [[8.24, 12.77, 3.5], [12.67, 3.02, 9.07], [3.93, 12.71, 11.38], [11.48, 3.36, 4.57], [6.19, 5.37, 0.94], [6.43, 8.3, 12.5], [3.39, 3.8, 4.77], [4.5, 1.48, 6.22], [5.41, 7.05, 10.21], [11.14, 10.25, 5.03], [1.25, 3.76, 8.04], [3.13, 0.96, 1.9], [3.12, 10.36, 0.81], [11.39, 1.55, 6.84], [10.11, 0.87, 4.33], [1.22, 1.63, 9.92], [0.98, 2.53, 0.87], [0.45, 8.68, 3.81]], "Ge": [[1.29, 6.62, 5.11], [7.21, 3.25, 7.91], [8.04, 9.24, 4.55], [3.29, 7.84, 1.08], [0.79, 3.97, 4.75], [6.0, 4.54, 9.86], [12.78, 5.3, 12.71], [8.96, 9.4, 2.25], [10.18, 7.23, 1.91], [0.35, 10.25, 7.88], [1.15, 1.66, 3.56], [2.56, 11.65, 4.87], [12.21, 1.61, 11.09], [13.61, 10.31, 13.18], [9.39, 7.43, 5.87], [8.08, 6.11, 12.97], [4.48, 10.3, 8.1], [5.57, 9.2, 4.23], [12.51, 0.53, 0.96], [12.54, 2.63, 13.35], [10.38, 3.65, 0.22], [4.17, 10.92, 3.1], [4.66, 2.84, 11.23], [0.03, 12.81, 13.62], [0.0, 0.97, 7.51], [9.9, 3.71, 2.64], [1.17, 6.5, 0.85], [8.14, 10.85, 10.6], [9.61, 9.88, 12.52], [12.61, 0.91, 3.6], [8.67, 2.59, 12.7], [6.09, 13.33, 12.73], [8.35, 10.09, 8.18], [12.56, 12.57, 4.83], [0.23, 8.54, 9.86], [0.32, 5.87, 9.59], [3.18, 6.76, 6.74], [8.95, 13.55, 6.23], [1.82, 9.49, 5.96], [1.42, 5.88, 12.28], [10.55, 6.09, 13.63], [12.93, 3.97, 6.62], [7.4, 12.49, 0.86], [6.06, 2.37, 4.24], [4.95, 8.45, 6.51], [13.12, 12.49, 7.31], [9.55, 4.73, 5.84], [7.8, 11.28, 6.08], [10.0, 0.69, 11.85]], "Se": [[8.21, 4.39, 11.11], [10.48, 13.35, 13.86], [7.02, 4.38, 5.71], [5.45, 11.85, 6.47], [9.62, 3.41, 7.94]], "Te": [[4.45, 3.41, 2.33], [11.94, 10.04, 11.16], [6.69, 9.87, 0.88], [8.16, 1.75, 2.55], [1.78, 9.42, 11.92], [5.51, 13.16, 2.83], [10.71, 9.12, 7.58], [3.85, 4.2, 7.4], [8.18, 5.74, 2.84], [3.97, 0.91, 9.63], [7.85, 13.57, 10.7], [2.4, 11.78, 8.68], [10.68, 13.02, 8.3], [6.81, 0.68, 7.53], [13.68, 4.65, 2.27], [7.05, 7.71, 7.96], [11.57, 7.43, 4.15], [2.86, 7.56, 9.21], [13.27, 6.68, 7.02], [6.14, 2.04, 13.38], [8.82, 7.82, 11.0], [5.47, 10.37, 10.71], [13.21, 8.43, 1.1], [4.42, 6.37, 12.95], [0.43, 11.38, 3.3], [10.52, 11.48, 2.65], [11.63, 5.31, 10.36], [2.12, 0.3, 5.72], [2.66, 12.94, 13.88], [2.08, 3.17, 12.25], [4.48, 6.97, 3.29], [13.69, 13.36, 11.03]]}}, "density": {"method": "The volume that VASP's r²SCAN+rVV10 gave after the learned potential's quench.", "known_error": "It was about 4% under the measured density in 32 chalcogenide glasses and films.", "g_per_cm3": 6.14}, "thermal_conductivity": {"method": "Calculated by the harmonic theory of Allen and Feldman, in r²SCAN+rVV10 without spin, by our plane-wave PAW DFT code. That relaxed the cell's atoms again at its volume, to 0.003 eV/Å, and found its force constants by perturbation theory, at 420 eV and Γ. They were interpolated to 4×4×4 wavevectors. The long-ranged forces of the Born charges are left out in this cell, where the filled and empty levels at that k-point, which may be a defect's, lie within 0.5 eV, and the levels there are smeared by 0.05 eV. A mode's diffusivity sums its couplings to the others by the heat flux, and we gave that sum's delta function a Gaussian's standard deviation of 0.34 meV, which is four spacings of the lower half of the modes. The modes have Bose–Einstein statistics, and the structure is frozen at every temperature. Anharmonicity, the long free paths of sound waves, any electrons' heat and a film's interfaces are left out.", "known_error": "It usually reads low, and it failed its check on changes. For about 35 chalcogenide glasses and films at room temperature, it gave a median of about 0.75 of the measured value, and 0.6 to 1.15 for eight in ten. Most bulk selenides read about 0.7, as did Ge₂Sb₂Te₅, the best-measured film, while one laboratory's films and two Te-rich glasses mostly read high. It followed the changes among bulk Ge–Ga–Se glasses, but among like tellurides it did worse than assuming none. Other temperatures are unchecked, and many such glasses soften or crystallise below 600 K.", "at_300_k_w_per_m_k": 0.21, "along_x_y_and_z_at_300_k_w_per_m_k": [0.218, 0.208, 0.204], "by_temperature_w_per_m_k": {"100 K": 0.191, "150 K": 0.202, "200 K": 0.206, "250 K": 0.209, "300 K": 0.21, "400 K": 0.211, "500 K": 0.211, "600 K": 0.212}}, "run_times": ["r²SCAN+rVV10 relaxation, perturbation theory and Allen–Feldman sums in our DFT code (104 atoms): 4,141 s on 16 vCPUs (AMD EPYC)."]}